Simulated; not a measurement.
{"formula": "Mn3TiO8", "space_group": "P6_3mc", "property": "refractive index and optical absorption", "method": {"name": "r²SCAN+U by independent particles, moved to HSE06's gap, without excitons, local fields, phonons or spin–orbit coupling", "program": "dft", "known_error": "We have no test on magnets, and in our tests on 54 other crystals with direct gaps over 1.2 eV, it missed the refractive index measured below the gap by 3% on average."}, "notes": ["In a magnet one shift for all transitions is crude, and those within an ion's own shell, which colour many such crystals, are missing.", "The onsets share the error of HSE06's gap. In our tests on 44 magnetic insulators of 3d metals, HSE06 missed the measured gap, mostly an edge of absorption, by 0.7 eV on average, and was usually too wide.", "The remaining notes are on the crystal's structure and ground state.", "In our tests on oxides, the gap in r²SCAN with a U missed measured ones by 0.5 eV on average, and was about as often too wide as too narrow.", "r²SCAN+U can choose the wrong magnetic order, or give one to a crystal that really has none."], "caution": "The crystal's structure or ground state is in some doubt; see the notes after the results.", "structure": {"cell": {"a": 5.686, "c": 8.936}, "sites": [["Mn", "6c", 0.1681, 0.8319, 0], ["Ti", "2b", "1/3", "2/3", 0.2821], ["O", "2a", 0, 0, 0.1032], ["O", "2b", "1/3", "2/3", 0.8908], ["O", "6c", 0.1653, 0.8347, 0.3874], ["O", "6c", 0.4805, 0.5195, 0.1206]], "relaxed_in": "r²SCAN+U (U = 1.7 eV on Mn and 1.4 eV on Ti)", "starting_structure": "a calculated one from the Alexandria database"}, "values": {"refractive_index_at_long_wavelengths": 2.47, "electronic_permittivity": 6.12, "refractive_index_at_589_nm": 2.62, "refractive_index_at_589_nm_by_polarisation": {"across c": 2.67, "along c": 2.53}, "birefringence_at_long_wavelengths": 0.132, "birefringence_at_589_nm": 0.142, "abbe_number": 13, "onset_of_direct_absorption_at_1_per_μm_eV": 3.43, "onset_above_band_gap_eV": 0.09, "onset_of_direct_absorption_at_10_per_μm_eV": 3.67, "direct_absorption_at_589_nm_per_μm": 0, "efficiency_of_an_ideal_solar_cell_0.5_μm_thick_by_direct_absorption_percent": 1.5}, "ground_state": {"method": "r²SCAN+U", "program": "dft", "energy_above_hull_meV_per_atom": 49, "magnetic_order": "ferromagnetic"}, "notes_on_the_results": {"notes": ["Every transition is moved up by 1.14 eV, which makes the least direct gap 3.43 eV, as in HSE06. The band gap in HSE06 is 3.34 eV, and without phonons nothing is absorbed between the two.", "The transition across r²SCAN+U's least direct gap, at K, is weak: its Kane energy 2|p|²/m is 0.22 eV, as a mean over polarisations (0.00 across c and 0.65 along c). That is summed over the 2 transitions within about 0.03 eV of the lowest. The first transition at that point whose mean Kane energy is 1 eV or more lies 0.77 eV higher.", "The polarisations' onsets lie close together: their spread, from where one reaches 1 per μm to where all do, is 0.07 eV.", "Up to 10 eV, the mean ε₂, smoothed by 0.1 eV, has peaks of 7.8 at 4.4 eV and 10 at 5.6 eV.", "The remaining notes are on the crystal's structure and ground state.", "Learned potentials relaxed some other structures of this formula and put them higher, and DFT didn't calculate them, so one may still be lower."]}, "run_times": {"this_property": ["HSE06 single point with band energies (24 atoms, 48 k-points, bands at 4 k-points, spin-polarised): 95 s on 16 vCPUs (AMD EPYC).", "r²SCAN+U single point with independent-particle optics (24 atoms, 294 k-points, 214 bands, k·p interpolation between the k-points, spin-polarised): 99 s on 16 vCPUs (AMD EPYC).", "r²SCAN+U single point with independent-particle optics (24 atoms, 294 k-points, 1 k-point for the optics, 72 empty bands, spin-polarised): 68 s on 16 vCPUs (AMD EPYC).", "Together these used 70 vCPU-minutes."]}}